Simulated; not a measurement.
{"formula": "C6H24Br2N4O2", "space_group": "P2_1/c", "property": "spin–orbit splittings at the band edges", "method": {"name": "r²SCAN with spin–orbit coupling", "program": "dft", "known_error": "In our tests on 11 semiconductors with no atom heavier than tellurium, r²SCAN's split-off energies were typically 5% under the measured ones (in Carrier and Wei, arXiv:cond-mat/0403409), while its gaps are usually too narrow, and its spin splittings have had only one test against measurement (Sakano et al., arXiv:1205.3005)."}, "notes": ["The bands, and so the gap, were made self-consistent with spin–orbit coupling, with no atom moved.", "The crystal has an inversion, which with time reversal keeps every level twofold, so no band's spins are split.", "Coordinates of k are in the reciprocal axes of the conventional cell.", "The remaining notes are on the crystal's structure and ground state.", "In a crystal of molecules, the gap in r²SCAN+rVV10 was typically 35 to 45% narrower than by G₀W₀ in our tests."], "structure": {"cell": {"a": 4.596, "b": 10.77, "c": 13.252, "beta": 91.74}, "sites": [["C", "4e", 0.0824, 0.1027, 0.3126], ["C", "4e", 0.0969, 0.5123, 0.4558], ["C", "4e", 0.1026, 0.5707, 0.2804], ["H", "4e", -0.011, 0.6503, 0.0377], ["H", "4e", 0.1962, 0.1235, 0.1183], ["H", "4e", 0.2231, 0.0253, 0.3355], ["H", "4e", 0.2153, 0.1851, 0.3004], ["H", "4e", 0.2227, 0.071, 0.9383], ["H", "4e", 0.242, 0.5562, 0.0874], ["H", "4e", 0.2541, 0.5863, 0.4752], ["H", "4e", 0.2298, 0.0128, 0.7656], ["H", "4e", 0.2384, 0.7093, 0.1222], ["H", "4e", 0.2559, 0.6466, 0.2978], ["H", "4e", 0.2819, 0.5814, 0.6613], ["H", "4e", 0.4268, 0.6643, 0.7482], ["O", "4e", 0.384, 0.6632, 0.6758], ["N", "4e", 0.0809, 0.0449, 0.134], ["N", "4e", 0.1112, 0.6312, 0.1028], ["Br", "4e", 0.3925, 0.1625, 0.5809]], "relaxed_in": "r²SCAN+rVV10", "starting_structure": "a measured one from the Crystallography Open Database"}, "values": {"r²SCAN_gap_without_the_coupling_eV": 5.17, "r²SCAN_gap_with_the_coupling_eV": 5.15, "valence_top_at": "zone-boundary point k = (0.5, 0, 0)", "conduction_bottom_at": "Γ", "valence_spin_splitting_meV": 0, "valence_spin_splitting_coefficient_α_eV_Å": 0, "conduction_spin_splitting_meV": 0, "conduction_spin_splitting_coefficient_α_eV_Å": 0}, "ground_state": {"method": "r²SCAN+rVV10", "program": "dft", "energy_above_hull_meV_per_atom": 80, "magnetic_order": "none"}, "notes_on_the_results": {"notes": ["Without the coupling, neither edge is a threefold level that lies clear of the other bands, so no split-off energy is given."]}, "run_times": {"this_property": ["r²SCAN single point, 2 runs (76 atoms): 5 s (16 k-points) and 25 s (72 k-points) on 16 vCPUs.", "r²SCAN single point with band energies, 2 runs (76 atoms, 16 k-points): 11 s (bands at 20 k-points) and 25 s (bands at 54 k-points) on 16 vCPUs.", "r²SCAN+SOC single point with band energies (76 atoms, 16 k-points, with a search for the band edges over many further k-points): 16 s on 16 vCPUs (AMD EPYC).", "Together these used 22 vCPU-minutes."]}}